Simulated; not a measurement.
{"formula": "V2Ni9Pt", "space_group": "P4/mmm", "property": "plasma frequency and Fermi velocity", "method": {"name": "r²SCAN", "program": "The DFT code and BoltzTraP2 26.3.1", "known_error": "In our tests on 28 metals, its plasma frequencies missed the measured ones by 13% in the median and were mostly too high, most of all in the magnets Fe and FeSn, at 1.7 and 2.6 times the measured."}, "notes": ["BoltzTraP2 interpolated the bands from 355 irreducible k-points. The sums over the Fermi surface are at 300 K, without spin–orbit coupling. The plasma frequency is Drude's, unscreened. All electrons are taken to have one mean free path λ, which isn't calculated. Correlations that make electrons heavier are left out."], "structure": {"cell": {"a": 3.556, "c": 10.594}, "sites": [["V", "2g", 0, 0, 0.3308], ["Ni", "1c", 0.5, 0.5, 0], ["Ni", "2e", 0, 0.5, 0.5], ["Ni", "2h", 0.5, 0.5, 0.339], ["Ni", "4i", 0, 0.5, 0.1786], ["Pt", "1a", 0, 0, 0]], "relaxed_in": "r²SCAN", "starting_structure": "a calculated one from the Alexandria database"}, "values": {"plasma_frequency_eV": 3.24, "rms_fermi_velocity_1e5_m_per_s": 3.02, "resistivity_times_mean_free_path_1e-16_ohm_m2": 15.9, "lowest_plasma_frequency_eV": 1.8, "highest_plasma_frequency_eV": 3.75, "resistivity_times_mean_free_path_along_best_axis_1e-16_ohm_m2": 12.0, "resistivity_times_mean_free_path_along_worst_axis_1e-16_ohm_m2": 44.5}, "ground_state": {"method": "r²SCAN", "program": "dft", "energy_above_hull_meV_per_atom": 49, "magnetic_order": "none"}, "notes_on_the_results": {"notes": ["The plasma frequency is 3.75 eV in the ab plane and 1.80 along c, with a root mean square of 3.24. On their own k-mesh, these sums have 0.49 states per eV and atom at the Fermi level.", "The resistivity times λ is 12.0 × 10⁻¹⁶ Ω m² in the ab plane and 44.5 along c, with a harmonic mean of 15.9."]}, "run_times": {"this_property": ["r²SCAN single point with band energies (12 atoms, 324 k-points, bands at 60 k-points): 13 s on 4 vCPUs (AMD EPYC).", "r²SCAN single point with band energies, 4 runs (12 atoms, 324 k-points): from 10 s (bands at 164 k-points) to 19 s (bands at 320 k-points) on 16 vCPUs (Intel Xeon), summing to 58 s.", "BoltzTraP2, band interpolation and Boltzmann transport, 3 runs (12 atoms): from 4 s (13 bands, 60 irreducible k-points) to 6 s (13 bands, 355 irreducible k-points) on 4 vCPUs (AMD EPYC), summing to 16 s.", "Together these used 17 vCPU-minutes."]}}